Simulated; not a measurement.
{"formula": "KNpTe2", "space_group": "R-3m", "property": "effective masses", "method": {"name": "r²SCAN+rVV10 without spin–orbit coupling or phonons, as the bare bands' conductivity masses, averaged over each edge's carriers at 300 K", "program": "The DFT code and BoltzTraP2 26.3.1", "known_error": "We have no test on magnets or on f bands, whose masses depend strongly on the functional."}, "notes": ["A carrier's mass is the harmonic mean over directions.", "The distance to the next band is the least at one k-point, among the states within 0.1 eV of the edge.", "The masses are averaged over magnetic domains.", "A density-of-states mass is that of one band with both spins which would hold as many carriers.", "The moments are held in their order, which a real crystal may have lost at 300 K. Another order, even of nearly the same energy, can halve or double a heavy mass.", "In reality an actinide's 5f bands are much changed by spin–orbit coupling and by correlation, which are left out, so the figures for any edge that is made of them are only a rough guide.", "Coordinates of k are in the reciprocal axes of the conventional cell.", "The remaining notes are on the crystal's structure and ground state.", "A partly filled 5f shell has several states in r²SCAN, and a calculation can end in one that is up to 0.1 eV per atom above the lowest, with another gap and another ranking of the magnetic orders.", "The ground state's moments on neptunium are the spins alone, without the orbital moments that spin–orbit coupling brings. The real moments on neptunium, and their order, may be quite different, or they may vanish.", "The ground state's two gaps alone don't show whether spin–orbit coupling has inverted the bands.", "With moments on an open 5f shell, the gap in r²SCAN+rVV10 was typically one to two thirds of HSE06's in our tests, both without spin–orbit coupling, which may narrow them.", "With spin–orbit coupling a gap in r²SCAN+rVV10 is usually too narrow, unless the bands are inverted, so it needn't be nearer the real one than the gap without.", "r²SCAN+rVV10 can choose the wrong magnetic order, or give one to a crystal that really has none."], "caution": "Some of these results are doubtful; see the notes after them.", "structure": {"cell": {"a": 4.583, "c": 24.282}, "sites": [["K", "3a", 0, 0, 0], ["Np", "3b", 0, 0, 0.5], ["Te", "6c", 0, 0, 0.239]], "relaxed_in": "r²SCAN+rVV10", "starting_structure": "a calculated one from the Alexandria database"}, "values": {"electron_mass_mₑ": 0.43, "electron_masses_by_direction_mₑ": {"in the ab plane": 0.35, "along c": 0.79}, "electron_density_of_states_mass_mₑ": 0.72, "effective_density_of_conduction_states_at_300_K_per_cm3": 1.5e+19, "conduction_bottom_at": "zone-boundary point k = (0, 0.5, 1)", "distance_to_the_next_conduction_band_of_its_spin_eV": 0.37, "distance_to_the_conduction_bottom_of_the_other_spin_eV": 0.5, "hole_mass_mₑ": 0.67, "hole_masses_by_direction_mₑ": {"in the ab plane": 0.55, "along c": 1.2}, "hole_density_of_states_mass_mₑ": 0.53, "effective_density_of_valence_states_at_300_K_per_cm3": 9.8e+18, "valence_top_at": "Γ", "distance_to_the_next_valence_band_of_its_spin_eV": 0.1, "distance_to_the_valence_top_of_the_other_spin_eV": 1.11}, "ground_state": {"method": "r²SCAN+rVV10", "program": "dft", "energy_above_hull_meV_per_atom": 0, "magnetic_order": "ferromagnetic", "kind_of_order_is_decided_in_this_method": false}, "notes_on_the_results": {"notes": ["Spin–orbit coupling, which is left out, takes much of r²SCAN+rVV10's gap, so the real masses may be far from these, and even several times lighter.", "The gap of these bands, 0.68 eV, is well under HSE06's, 1.18, so their edges may be other states than the real ones, or have other shapes.", "The remaining notes are on the crystal's structure and ground state.", "The magnetic order is undecided, since the lowest states are too close to rank with confidence.", "The gap depends on the order: in r²SCAN+rVV10 and on the same k-points, another state, with opposed spins and no net moment, has a gap that is 0.16 eV wider.", "A distortion to a lower symmetry strains the crystal by up to 0.4%, which is averaged out in the structure that is given.", "The magnetic order is in doubt, since the runs that ranked the orders may have filled the orbitals differently."]}, "run_times": {"this_property": ["r²SCAN+rVV10 single point with band energies, 5 runs (4 atoms, 256 k-points, spin-polarised): from 55 s (bands at 257 k-points) to 73 s (bands at 115 k-points) on 16 vCPUs (Intel Xeon), summing to 5.1 min.", "BoltzTraP2, band interpolation and Boltzmann transport (4 atoms, 4 bands, 629 irreducible k-points): 11 s on 4 vCPUs (Intel Xeon).", "Together these used 82 vCPU-minutes."]}}